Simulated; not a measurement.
{"formula": "NiSnTeO6", "space_group": "P-31c", "property": "relaxed structure and formation energy", "method": {"name": "r²SCAN+U (U = 2.4 eV on Ni)", "program": "our DFT code", "known_error": "On oxides and halides with a U in our tests, it missed measured formation enthalpies by 0.03 eV per atom and volumes by 1% on average. Its competing phases and elements may have used any of our builds. Put on one zero, their energies agreed within 0.13 meV per atom in nine of ten, but about one magnetic run in fifty ended in another state."}, "notes": ["A learned potential took the relaxation's first steps, and DFT finished it. No distortion of lower symmetry was looked for, except any that an order of spins or orbitals brings, so the crystal may be unstable against one.", "The values with spin–orbit coupling rest on a further run, with no atom moved and the spins started along c. All the others leave it out. In our tests on six compounds, our DFT code and VASP differed by 0.01 eV per atom on average in the coupling's effect on the formation energy.", "The hull is built from a list of measured and predicted phases of these elements, in the same method. Most of those were relaxed by a learned potential and then loosely by DFT, which in a few left the potential's cell as it was.", "The energies of the metals with a U, and of O₂, F₂ and Cl₂, each have a shift that is fitted to measured formation enthalpies.", "In our tests on oxides of divalent Mn or Ni, the gap in r²SCAN with a U was mostly too narrow, by up to 1.8 eV.", "r²SCAN+U can choose the wrong magnetic order, or give one to a crystal that really has none."], "structure": {"cell": {"a": 5.196, "c": 8.834}, "sites": [["Ni", "2b", 0, 0, 0], ["Sn", "2c", "1/3", "2/3", 0.25], ["Te", "2d", "2/3", "1/3", 0.25], ["O", "12i", -0.0189, 0.3392, 0.13]], "relaxed_in": "r²SCAN+U (U = 2.4 eV on Ni)", "before_relaxation": {"source": "a guess, made by putting other elements into a known structure and scaling its cell", "space_group": "P-31c", "cell": {"a": 5.167, "c": 9.299}, "sites": [["Ni", "2b", 0, 0, 0], ["Sn", "2c", "1/3", "2/3", 0.25], ["Te", "2d", "2/3", "1/3", 0.25], ["O", "12i", 0.0048, 0.3579, 0.1334]]}}, "values": {"formation_energy_eV_per_atom": -1.399, "energy_above_hull_meV_per_atom": 94, "band_gap_eV": 2.37, "gap_is_direct": false, "least_direct_gap_eV": 2.68, "density_g_per_cm3": 6.45, "volume_Å3_per_atom": 11.47, "magnetic_order": "antiferromagnetic", "kind_of_order_is_decided_in_this_method": true, "net_moment_μB_per_formula_unit": 0.0, "formation_energy_with_spin_orbit_eV_per_atom": -1.388, "band_gap_with_spin_orbit_eV": 2.37, "dimensions_of_bonding": 3, "is_polar": false, "nearest_neighbours_Å": {"Te–O": 1.93, "Sn–O": 2.06, "Ni–O": 2.15}, "neighbours": {"Ni": "6 O at 2.15 Å [NiO₆ octahedron, angles 86 to 94°]", "Sn": "6 O at 2.06 Å [SnO₆ octahedron, angles 80 to 96°]", "Te": "6 O at 1.93 Å [TeO₆ octahedron, angles 86 to 93°]", "O": "1 Te at 1.93 Å, 1 Sn at 2.06 Å and 1 Ni at 2.15 Å"}, "shortest_distances_of_other_pairs_Å": {"Ni–Sn": 3.72}, "lowest_mixture_of_other_formulas": [{"formula": "NiTeO4", "space_group": "P2_1/c", "share_of_atoms": 0.667, "formation_energy_eV_per_atom": -1.219, "structure_is_from": "the Materials Project"}, {"formula": "SnO2", "space_group": "P4_2/mnm", "share_of_atoms": 0.333, "formation_energy_eV_per_atom": -1.968, "structure_is_from": "the Materials Project"}], "energy_above_that_mixture_meV_per_atom": 70}, "notes_on_the_results": {"notes": ["Through its 6 O, Ni shares corners with 6 Sn and 6 Te. Through its 6 O, Sn shares edges with 3 Te, and corners with 6 Ni. Through its 6 O, Te shares edges with 3 Sn, and corners with 6 Ni.", "The formation energy is relative to Ni's fitted energy, grey Sn, trigonal Te and O₂'s fitted energy.", "The crystal lies 94 meV per atom above another structure of this formula, one built by analogy with a form of NiPtTeO₆, in space group P4_2nm. That structure has a formation energy of −1.493 eV per atom and 11.3 Å³ per atom, and is listed with 18 atoms in its primitive cell. On its own mesh of k-points, that structure's gap is 1.6 eV in r²SCAN+U (a full calculation may find another magnetic order, and a gap that differs by about 1 eV).", "Occupations of the d shells' natural orbitals, out of 1 for each spin, with U = 2.4 eV on Ni: Ni, majority 1.00 × 3, 0.99 × 2 and minority 1.00 × 3, 0.11 × 2.", "The band gap is indirect, from a point near k = (0.66, −0.32, 0.29) to Γ. The least direct gap lies at Γ. Here k is in the reciprocal axes of the conventional cell."]}, "run_times": {"relaxation_and_ground_state": ["The learned potential PET-OMat, first guess at the structure, which DFT may not use (18 atoms): 13 s on 4 vCPUs (AMD EPYC).", "Our DFT code, r²SCAN+U single point, 6 runs (18 atoms): from 7 s (48 k-points, light settings) to 16 s (96 k-points, spin-polarised, light settings) on 4 vCPUs (AMD EPYC), summing to 70 s.", "Our DFT code, r²SCAN+U single point, 7 runs (spin-polarised): from 9 s (36 atoms, 24 k-points, light settings) to 31 s (72 atoms, 24 k-points, light settings) on 16 vCPUs (AMD EPYC), summing to 1.8 min.", "Our DFT code, r²SCAN+U relaxation (18 atoms, 48 k-points, spin-polarised, 5 steps): 10 s on 16 vCPUs (AMD EPYC).", "Our DFT code, r²SCAN+U single point with band energies, 3 runs (18 atoms, 245 k-points, spin-polarised): from 14 s (bands at 21 k-points) to 18 s (bands at 25 k-points) on 16 vCPUs (AMD EPYC), summing to 50 s.", "Our DFT code, r²SCAN+U single point with band energies (18 atoms, 48 k-points, bands at 10 k-points, spin-polarised): 14 s on 4 vCPUs (AMD EPYC).", "Our DFT code, r²SCAN+U+SOC single point with band energies (18 atoms, 48 k-points, bands at 10 k-points): 15 s on 16 vCPUs (AMD EPYC).", "Together these used 55 vCPU-minutes."]}}